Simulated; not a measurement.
{"formula": "Ti2IrAl", "space_group": "F-43m", "property": "orbital make-up of the electronic states", "method": {"name": "r²SCAN, with Löwdin's projections of the states", "program": "our DFT code", "known_error": "In our tests on 61 crystals, our DFT code and VASP agreed within 0.05 eV on a centre and 1 point on a share nine times in ten, but another choice of orbitals often changes a share by 10 to 60% of itself, and typically moves a centre by 0.1 eV, or by 0.3 for an early metal's d and 0.7 for a metal's p."}, "notes": ["Our DFT code projects the states on free atoms' orbitals, made orthogonal by Löwdin's method, and our own script averages over energy, so counts and shares are approximate.", "A shell's centre is the mean energy of the middle 80% of its filled states, over all its element's atoms, and its marks are the means around their 10% and 90% points. Its count includes its share of the bonds, so a formally empty shell has one too.", "Energies are from the Fermi level, and states are counted down to −12 eV, or −17 for Ti 3d and Al 3p. A shell may have gaps between its marks, so its centre is a mean and needn't be a level. Weight in a distant band can pull a mark far out, and the centre too.", "Densities of states are of both spins, and are converged to about 5%, except beside narrow peaks and in dips. Those at the Fermi level are averaged over about 0.1 eV, so beside a steep edge they take in its tail.", "The rest of the states lies in shells that aren't named, such as most elements' outer s, or in no orbital, as between the atoms. Most metals' empty p shells aren't projected on, so their neighbours' counts and shares take in part of that weight.", "These states are calculated without spin–orbit coupling, which would split Ir 5d.", "The remaining notes are on the crystal's structure and ground state.", "r²SCAN can give a metal moments that are too large, or that the real one lacks, and can choose the wrong order."], "structure": {"cell": {"a": 6.223}, "sites": [["Ti", "4a", 0, 0, 0], ["Ti", "4c", 0.25, 0.25, 0.25], ["Ir", "4b", 0.5, 0.5, 0.5], ["Al", "4d", 0.75, 0.75, 0.75]], "relaxed_in": "r²SCAN", "starting_structure": "a calculated one from the Open Quantum Materials Database"}, "values": {"filled_shells": {"Ti 3d": {"electrons_per_atom": 2.9, "centre_eV": -1.74, "lower_mark_eV": -4.6, "upper_mark_eV": -0.3}, "Ir 5d": {"electrons_per_atom": 8.0, "centre_eV": -3.29, "lower_mark_eV": -4.6, "upper_mark_eV": -1.8}, "Al 3p": {"electrons_per_atom": 2.6, "centre_eV": -3.11, "lower_mark_eV": -5.6, "upper_mark_eV": -0.9}}, "states_at_the_fermi_level_per_eV_per_atom": 0.55, "mean_states_per_eV_per_atom_in_ranges_from_the_fermi_level": {"−1.5 to 0 eV": 0.84, "−0.3 to 0 eV": 0.7, "0 to 0.3 eV": 0.51, "0 to 1.5 eV": 0.6}, "shares_at_the_fermi_level_percent": {"Ti 3d": 75, "Ir 5d": 15, "Al 3p": 3, "the rest": 7}, "states_at_the_fermi_level_per_eV_per_atom_of_its_element": {"Ti 3d": 0.83, "Ir 5d": 0.34, "Al 3p": 0.062}}, "ground_state": {"method": "r²SCAN", "program": "our DFT code", "energy_above_hull_meV_per_atom": 62, "magnetic_order": "ferromagnetic"}, "notes_on_the_results": {"notes": ["Within 1.5 eV of the Fermi level the density of states, per eV and atom and averaged over about 0.1 eV, is highest (1.30) at −0.35 eV. It stays above half of that from −0.58 to −0.18 eV. Within 1.5 eV of the Fermi level it is lowest (0.11) at +0.60 eV."]}, "run_times": {"this_property": ["Our DFT code, r²SCAN single point with density of states (4 atoms, 10×10×10 k-mesh, 18×18×18 k-mesh for the density of states, spin-polarised): 37 s on 4 vCPUs (AMD EPYC)."]}}